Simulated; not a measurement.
{"formula": "Ta4Nb5In", "space_group": "P4/mmm", "property": "orbital make-up of the electronic states", "method": {"name": "r²SCAN, with Löwdin's projections of the states", "program": "our DFT code", "known_error": "In our tests on 61 crystals, our DFT code and VASP agreed within 0.05 eV on a centre and 1 point on a share nine times in ten, but another choice of orbitals often changes a share by 10 to 60% of itself, and typically moves a centre by 0.1 eV, or by 0.3 for an early metal's d and 0.7 for a metal's p."}, "notes": ["Our DFT code projects the states on free atoms' orbitals, made orthogonal by Löwdin's method, and our own script averages over energy, so counts and shares are approximate.", "A shell's centre is the mean energy of the middle 80% of its filled states, over all its element's atoms, and its marks are the means around their 10% and 90% points. Its count includes its share of the bonds, so a formally empty shell has one too.", "Energies are from the Fermi level, and states are counted down to −17 eV. A shell may have gaps between its marks, so its centre is a mean and needn't be a level. Weight in a distant band can pull a mark far out, and the centre too.", "Densities of states are of both spins, and are converged to about 5%, except beside narrow peaks and in dips. Those at the Fermi level are averaged over about 0.1 eV, so beside a steep edge they take in its tail.", "The rest of the states lies in shells that aren't named, such as most elements' outer s, or in no orbital, as between the atoms. Most metals' empty p shells aren't projected on, so their neighbours' counts and shares take in part of that weight.", "These states are calculated without spin–orbit coupling, which would split In 5p and Ta 5d."], "values": {"filled_shells": {"Ta 5d": {"electrons_per_atom": 3.9, "centre_eV": -1.66, "lower_mark_eV": -3.5, "upper_mark_eV": -0.3}, "Nb 4d": {"electrons_per_atom": 4.3, "centre_eV": -1.77, "lower_mark_eV": -3.7, "upper_mark_eV": -0.4}, "In 5s": {"electrons_per_atom": 1.0, "centre_eV": -6.41, "lower_mark_eV": -8.3, "upper_mark_eV": -3.0}, "In 5p": {"electrons_per_atom": 2.3, "centre_eV": -2.8, "lower_mark_eV": -6.2, "upper_mark_eV": -0.6}}, "states_at_the_fermi_level_per_eV_per_atom": 0.99, "mean_states_per_eV_per_atom_in_ranges_from_the_fermi_level": {"−1.5 to 0 eV": 1.36, "−0.3 to 0 eV": 1.22, "0 to 0.3 eV": 0.85, "0 to 1.5 eV": 0.7}, "shares_at_the_fermi_level_percent": {"Nb 4d": 47, "Ta 5d": 35, "In 5p": 3, "the rest": 15}, "states_at_the_fermi_level_per_eV_per_atom_of_its_element": {"Ta 5d": 0.87, "Nb 4d": 0.94, "In 5s": 0.018, "In 5p": 0.27}}, "structure": {"cell": {"a": 3.356, "c": 16.293}, "sites": [["Ta", "2g", 0, 0, 0.0984], ["Ta", "2g", 0, 0, 0.2995], ["Nb", "1c", 0.5, 0.5, 0], ["Nb", "2h", 0.5, 0.5, 0.2015], ["Nb", "2h", 0.5, 0.5, 0.393], ["In", "1b", 0, 0, 0.5]], "relaxed_in": "r²SCAN", "starting_structure": "a calculated one from the Alexandria database"}, "ground_state": {"method": "r²SCAN", "program": "our DFT code", "energy_above_hull_meV_per_atom": 37, "magnetic_order": "none"}, "notes_on_the_results": {"notes": ["Within 1.5 eV of the Fermi level the density of states, per eV and atom and averaged over about 0.1 eV, is highest (1.62) at −1.35 eV. It stays above half of that from −1.83 to +0.18 eV, which reaches beyond those 1.5 eV. Within 1.5 eV of the Fermi level it is lowest (0.35) at +1.40 eV."]}, "run_times": {"this_property": ["Our DFT code, r²SCAN single point with density of states (10 atoms, 363 k-points, 1,600-point k-mesh for the density of states): 18 s on 16 vCPUs (AMD EPYC)."]}}